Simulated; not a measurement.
{"formula": "Ni4AgIn", "space_group": "F-43m", "property": "magnetic moments under pressure", "method": {"name": "r²SCAN, from cells of slightly less and more volume with the shape and atoms relaxed, at 0 K", "program": "dft", "known_error": "In our tests of r²SCAN on three strongly magnetic metals, the net moment's fall with pressure was within 12% of the measured one in two of them, but three times too small in YFe₂, and in 29 crystals whose d ln m/d ln V was 1 or more, another meta-GGA found no magnetic order in half, and typically differed by a factor of two in the rest."}, "caution": "The crystal's structure or ground state is in some doubt; see the notes after the results.", "values": {"log_moment_slope_with_log_volume": 4.95, "hydrostatic_bulk_modulus_GPa": 156}, "structure": {"cell": {"a": 6.801}, "sites": [["Ni", "16e", 0.6251, 0.6251, 0.6251], ["Ag", "4a", 0, 0, 0], ["In", "4c", 0.25, 0.25, 0.25]], "relaxed_in": "r²SCAN", "starting_structure": "a calculated one from the Alexandria database"}, "ground_state": {"method": "r²SCAN", "program": "dft", "energy_above_hull_meV_per_atom": 128, "magnetic_order": "ferromagnetic", "kind_of_order_is_decided_in_this_method": false}, "notes_on_the_results": {"notes": ["With 2% less and more volume (steps of 0.02 in ln V), and the shape and atoms relaxed, in the same magnetic order, the pressure changes by +3.24 and −2.98 GPa, which is a bulk modulus of 156 GPa.", "The integral of the spin density's size, which is 0.32 μB per atom, changes by −11.75% when squeezed and by +8.05% when stretched, so d ln m/d ln V is 4.95. The net moment changes by −0.208 and +0.134 μB per formula unit.", "The remaining notes are on the crystal's structure and ground state.", "The magnetic order is undecided, since the lowest states are too close to rank with confidence. DFT often gives a metal weak moments that the real one lacks, so this one's may not be real."]}, "run_times": {"this_property": ["r²SCAN relaxation in a fixed cell, 3 runs (6 atoms, 10×10×10 k-mesh, spin-polarised): from 7 s to 17 s (both of those: 3 steps) on 16 vCPUs, summing to 38 s."]}}